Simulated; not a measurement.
{"material": "amorphous SiO₂/largely crystalline HfO₂ with an oxide layer of 75% Ce and 25% Dy", "family": "dipole layers between amorphous silica and largely crystalline hafnia", "design": {"dopant": "Ce", "codopant": "Dy", "share": 25}, "added_cations_1e14_per_cm2": {"Ce": 5.44, "Dy": 1.81}, "method": "Learned potentials made this structure. NEP89 quenched the two films, and PET-MAD relaxed them, and then, with every mass set to 25 u, melted the middle of the stack at 5000 K, held it at 3200 K for 4.5 ps, cooled it to 1400 K in 9 ps and then to 100 K, and relaxed it. r²SCAN in our DFT code at 500 eV (PAW, Γ point, dipole correction) then relaxed it for up to 12 steps, towards 0.12 eV/Å. Atoms tagged 0 stayed where the potentials put them, and those tagged 2 moved as one body. The undoped stacks' and crystalline oxides' values were calculated beforehand in our DFT code, with the same PAW files. A threshold shift is the vacuum step of a blank, which is the same stack with a layer of HfO₂, less this stack's. The learned potential is poor for open 4f shells, so it melted Y in place of Dy, and only the DFT relaxation tells the two apart. There Dy is trivalent, with its 4f electrons held in the core, so their levels are left out of the gap.", "check_against_measurements": "This method missed its check: for six elements, differences between mean shifts were 0.32 V off, where 0.25 was allowed and predicting no change gives 0.44. That supports a large change's direction, and not its size. The other quantities are unchecked. No measured shift was compared for Ce. Measured with Dy alone, in other stacks: about −0.25 V from a 1 nm cap, of which an unknown share reached the interface (Van Elshocht et al., Journal of Vacuum Science and Technology B 27, 209, 2009).", "limits": "There is no silicon channel, gate metal or fixed charge, and the layer was put at the interface by hand. The potentials have no explicit long-range electrostatics. PET-MAD's energies favour large dipoles more than r²SCAN's do, so it probably exaggerates differences between layers. The slab's free faces can set its gap. The melt's height is fixed by an assumed volume for each oxide, which the added thickness mostly repeats.", "note": "This is one small glass. Its step scatters from glass to glass by 0.6 to 1.2 V, depending on the layer, so only the mean of many is a prediction. A state's shares are as our DFT code divides it among the atoms, and another division would give other shares.", "caution": "Some of these results are doubtful; see the notes after them.", "zero_of_the_shifts": "The blank only adds HfO₂ to HfO₂, which should shift nothing, yet its vacuum step lies 0.26 ± 0.05 V from that of the stack with no layer, for an unknown cause. So the zero of these shifts is unsure by about that much, and those from the blank were mostly more negative than the measured ones.", "threshold_shift_of_all_cells_V": {"mean": -0.391, "standard_error": 0.057, "cells": 126, "mean_from_the_stack_with_no_layer": -0.13}, "r2SCAN": {"vacuum_step_hafnia_less_silica_eV": -1.266, "slab_gap_eV": 1.536, "highest_filled_state_shares": {"O": 0.95, "Si": 0.0, "Hf": 0.05, "Ce": 0.0, "Dy": 0.0}, "lowest_empty_state_shares": {"O": 0.03, "Si": 0.0, "Hf": 0.0, "Ce": 0.97, "Dy": 0.0}, "threshold_shift_V": -0.64, "largest_force_left_eV_per_angstrom": 1.346, "dopants": {"Ce": {"effective_coordination_number": 5.19, "oxygen_bond_angstrom": 2.252, "share_of_its_oxygens_on_Si": 0.52, "share_of_its_oxygens_on_Hf": 0.32}, "Dy": {"effective_coordination_number": 5.21, "oxygen_bond_angstrom": 2.258, "share_of_its_oxygens_on_Si": 0.11, "share_of_its_oxygens_on_Hf": 0.56}}, "Si_O_Si_bridges": 43, "oxygens_on_one_Si": 11, "O_O_bonds": 0}, "structure_from_the_learned_potentials": {"cell_angstrom": [10.5, 10.5, 30.0], "elements": "O O O O O Si O Si O O O O Si O Si O Si O Si O O O O Si O Si Si Si O Si O O O Si O Si Si O Si Si O O Si O O Si O Si O O O O O O O Si Si O O O O Si O O O O O O Si O O Si O Hf O O O O Hf Hf O O Hf O O Hf O O Hf O Hf O O O O O Hf O Hf O O O O O O O Hf O O O Hf Hf Hf O O Hf O Hf Hf O O O Hf Hf Hf O O O O O O Hf Hf Hf O O Hf O O O O O O Hf O Ce O O O O Dy O Ce O O O O O Ce Dy O Ce Ce Ce O O O", "tags": "00010111010101100110000000010110111000000010110111001100010111111011110112222121121122112121222212112222122121122112121222111122211211121111121211111111111111111111111", "positions_angstrom": [[1.98, 3.914, 8.237], [7.871, 2.614, 8.355], [5.545, 5.747, 6.859], [5.401, 8.238, 10.734], [4.013, 0.08, 6.279], [2.373, 2.037, 11.522], [4.188, 5.2, 11.09], [0.812, 4.516, 11.994], [9.98, 6.447, 5.478], [3.554, 7.998, 18.673], [4.756, 4.007, 8.627], [7.206, 4.838, 12.723], [0.583, 4.335, 8.967], [7.366, 9.758, 9.737], [4.017, 8.621, 11.449], [0.914, 9.46, 9.217], [7.845, 2.907, 6.74], [1.226, 2.956, 12.249], [2.085, 10.41, 9.751], [8.814, 4.104, 6.219], [8.344, 1.584, 5.905], [6.611, 7.559, 8.536], [1.002, 4.284, 5.824], [5.262, 9.753, 6.895], [1.362, 9.98, 6.703], [8.335, 0.04, 6.427], [10.143, 5.045, 6.318], [3.757, 0.302, 16.427], [5.351, 8.254, 6.272], [8.519, 5.192, 11.851], [3.951, 6.33, 13.821], [2.798, 0.661, 8.531], [9.868, 4.714, 12.658], [7.848, 0.013, 11.101], [3.139, 1.363, 12.758], [9.176, 7.733, 6.116], [5.084, 4.227, 7.057], [10.095, 8.07, 7.413], [2.203, 3.553, 6.649], [0.196, 9.522, 7.768], [6.27, 3.27, 6.489], [4.989, 9.603, 8.482], [6.21, 3.544, 12.755], [9.394, 0.018, 7.682], [8.531, 1.46, 10.662], [4.575, 3.832, 10.272], [2.123, 1.965, 6.344], [3.43, 5.925, 12.339], [8.877, 9.519, 11.89], [5.831, 3.223, 11.142], [6.756, 10.362, 6.766], [8.835, 9.25, 5.498], [3.023, 7.363, 11.666], [4.181, 9.205, 12.931], [10.26, 2.956, 9.14], [2.582, 0.539, 6.932], [6.294, 7.138, 6.989], [3.214, 9.643, 10.543], [7.734, 7.048, 6.308], [2.016, 3.643, 15.57], [8.461, 4.214, 10.512], [9.16, 8.091, 12.694], [8.687, 6.804, 11.707], [1.978, 5.305, 12.739], [1.443, 0.991, 10.738], [10.331, 5.324, 7.92], [6.501, 0.215, 11.974], [0.846, 4.958, 10.43], [8.735, 2.778, 9.723], [3.316, 2.83, 10.5], [3.7, 4.014, 6.241], [6.103, 8.82, 9.404], [8.584, 10.076, 19.904], [1.843, 7.48, 22.995], [5.341, 0.797, 24.522], [0.093, 1.111, 22.696], [5.34, 3.604, 24.46], [3.986, 5.604, 19.668], [8.844, 2.23, 22.99], [7.171, 3.885, 17.738], [10.202, 2.331, 14.901], [1.841, 0.798, 24.518], [3.51, 3.867, 20.43], [9.071, 0.111, 16.983], [5.344, 8.858, 24.469], [5.344, 7.482, 22.999], [0.585, 5.59, 17.724], [3.758, 9.51, 15.461], [3.594, 10.146, 24.094], [1.876, 8.018, 20.825], [0.095, 10.148, 24.092], [9.06, 7.865, 16.81], [3.592, 1.112, 22.702], [8.843, 6.045, 24.52], [5.338, 6.044, 24.522], [7.097, 8.89, 22.517], [1.943, 1.442, 18.952], [0.093, 6.364, 22.7], [8.989, 1.295, 18.842], [5.367, 7.656, 20.846], [1.841, 6.044, 24.516], [3.592, 6.365, 22.7], [1.839, 3.605, 24.455], [7.092, 6.365, 22.707], [6.711, 10.362, 15.071], [3.586, 3.634, 22.505], [0.09, 4.894, 24.085], [5.627, 10.15, 20.346], [0.092, 8.885, 22.514], [9.183, 2.217, 20.686], [10.499, 3.751, 20.403], [3.589, 4.894, 24.086], [5.342, 2.23, 22.993], [8.661, 2.592, 17.098], [3.202, 0.236, 19.877], [7.094, 10.148, 24.098], [5.074, 2.573, 20.879], [1.842, 2.229, 22.986], [7.089, 8.741, 20.313], [1.846, 8.856, 24.464], [8.842, 3.606, 24.459], [0.088, 3.636, 22.502], [2.168, 6.402, 18.777], [5.219, 6.672, 18.287], [10.45, 8.959, 20.394], [8.881, 7.683, 20.766], [7.091, 3.639, 22.507], [7.093, 1.115, 22.709], [8.844, 8.857, 24.472], [0.352, 7.806, 18.798], [4.819, 3.81, 13.533], [7.091, 4.895, 24.091], [5.185, 1.293, 19.322], [3.769, 8.923, 20.427], [1.655, 4.983, 20.173], [8.848, 0.798, 24.52], [9.319, 6.39, 18.29], [1.825, 2.476, 20.814], [6.565, 5.352, 18.857], [4.863, 0.342, 17.568], [0.274, 2.67, 18.561], [3.602, 8.888, 22.512], [3.58, 2.68, 18.755], [8.844, 7.484, 23.0], [8.598, 5.136, 16.899], [0.28, 9.34, 16.824], [3.945, 1.542, 15.349], [5.753, 6.719, 16.312], [7.001, 2.027, 18.826], [6.74, 8.102, 18.443], [8.234, 1.469, 15.272], [3.428, 5.759, 17.252], [7.169, 8.282, 15.884], [0.978, 10.158, 14.78], [6.93, 2.33, 13.584], [0.239, 7.99, 13.087], [9.196, 4.991, 19.7], [1.478, 7.807, 16.005], [1.712, 1.78, 14.6], [10.443, 3.868, 16.553], [2.221, 0.631, 17.045], [4.167, 4.722, 15.489], [2.168, 8.342, 14.144], [5.227, 0.55, 13.635], [0.42, 0.043, 19.152], [8.2, 8.047, 14.02], [5.816, 3.682, 16.393]]}, "structure_after_r2SCAN": {"cell_angstrom": [10.5, 10.5, 30.0], "elements": "O O O O O Si O Si O O O O Si O Si O Si O Si O O O O Si O Si Si Si O Si O O O Si O Si Si O Si Si O O Si O O Si O Si O O O O O O O Si Si O O O O Si O O O O O O Si O O Si O Hf O O O O Hf Hf O O Hf O O Hf O O Hf O Hf O O O O O Hf O Hf O O O O O O O Hf O O O Hf Hf Hf O O Hf O Hf Hf O O O Hf Hf Hf O O O O O O Hf Hf Hf O O Hf O O O O O O Hf O Ce O O O O Dy O Ce O O O O O Ce Dy O Ce Ce Ce O O O", "tags": "00010111010101100110000000010110111000000010110111001100010111111011110112222121121122112121222212112222122121122112121222111122211211121111121211111111111111111111111", "positions_angstrom": [[1.98, 3.914, 8.237], [7.871, 2.614, 8.355], [5.545, 5.747, 6.859], [5.442, 8.258, 10.761], [4.013, 0.08, 6.279], [2.31, 2.087, 11.467], [3.994, 5.333, 10.97], [0.819, 4.587, 11.934], [9.98, 6.447, 5.478], [3.559, 8.783, 18.424], [4.756, 4.007, 8.627], [7.231, 5.125, 12.573], [0.583, 4.335, 8.967], [7.349, 9.805, 9.732], [4.068, 8.626, 11.506], [0.914, 9.46, 9.217], [7.845, 2.907, 6.74], [1.067, 2.973, 12.097], [2.112, 10.373, 9.749], [8.814, 4.104, 6.219], [8.344, 1.584, 5.905], [6.611, 7.559, 8.536], [1.002, 4.284, 5.824], [5.262, 9.753, 6.895], [1.362, 9.98, 6.703], [8.335, 0.04, 6.427], [10.143, 5.045, 6.318], [3.773, 1.075, 16.258], [5.351, 8.254, 6.272], [8.578, 5.35, 11.713], [3.531, 6.59, 14.119], [2.798, 0.661, 8.531], [9.883, 4.879, 12.597], [7.868, 0.092, 11.065], [3.111, 1.588, 12.762], [9.176, 7.733, 6.116], [5.084, 4.227, 7.057], [10.095, 8.07, 7.413], [2.203, 3.553, 6.649], [0.196, 9.522, 7.768], [6.27, 3.27, 6.489], [4.989, 9.603, 8.482], [6.093, 3.968, 12.673], [9.394, 0.018, 7.682], [8.543, 1.539, 10.663], [4.447, 3.962, 10.237], [2.123, 1.965, 6.344], [3.497, 5.883, 12.523], [8.953, 9.628, 11.797], [5.706, 3.432, 11.165], [6.756, 10.362, 6.766], [8.835, 9.25, 5.498], [3.121, 7.38, 11.875], [4.254, 9.348, 12.934], [10.26, 2.956, 9.14], [2.582, 0.539, 6.932], [6.294, 7.138, 6.989], [3.211, 9.555, 10.539], [7.734, 7.048, 6.308], [1.882, 4.122, 15.635], [8.477, 4.291, 10.448], [9.236, 8.192, 12.554], [8.842, 6.94, 11.494], [2.036, 5.176, 12.773], [1.47, 0.928, 10.763], [10.331, 5.324, 7.92], [6.564, 0.368, 11.974], [0.854, 5.044, 10.387], [8.734, 2.829, 9.705], [3.24, 2.885, 10.446], [3.7, 4.014, 6.241], [6.111, 8.831, 9.404], [8.586, 10.796, 19.694], [1.836, 8.295, 22.761], [5.334, 1.612, 24.288], [0.086, 1.926, 22.462], [5.333, 4.42, 24.226], [3.73, 6.598, 19.704], [8.837, 3.045, 22.756], [7.152, 4.63, 17.716], [10.092, 2.862, 14.802], [1.834, 1.613, 24.284], [3.508, 4.7, 20.183], [9.112, 0.89, 16.904], [5.337, 9.673, 24.235], [5.337, 8.296, 22.765], [0.413, 6.352, 17.55], [3.806, 10.272, 15.297], [3.587, 10.961, 23.86], [1.85, 8.84, 20.578], [0.088, 10.963, 23.858], [9.118, 8.608, 16.535], [3.585, 1.927, 22.468], [8.836, 6.86, 24.286], [5.331, 6.859, 24.288], [7.09, 9.704, 22.283], [1.94, 2.261, 18.756], [0.086, 7.179, 22.466], [9.006, 2.047, 18.674], [5.362, 8.408, 20.57], [1.834, 6.859, 24.282], [3.585, 7.18, 22.466], [1.832, 4.42, 24.221], [7.085, 7.18, 22.473], [6.828, 10.709, 14.973], [3.579, 4.449, 22.271], [0.083, 5.709, 23.851], [5.652, 10.842, 19.999], [0.085, 9.7, 22.28], [9.193, 2.978, 20.514], [10.411, 4.566, 20.138], [3.582, 5.709, 23.852], [5.334, 3.045, 22.759], [8.622, 3.397, 16.96], [3.224, 1.043, 19.655], [7.087, 10.962, 23.864], [5.026, 3.34, 20.659], [1.834, 3.044, 22.752], [7.13, 9.437, 20.121], [1.839, 9.671, 24.23], [8.834, 4.421, 24.225], [0.081, 4.45, 22.268], [2.036, 7.229, 18.542], [5.141, 7.316, 18.342], [10.444, 9.77, 20.206], [8.918, 8.417, 20.596], [7.084, 4.454, 22.273], [7.086, 1.93, 22.475], [8.837, 9.672, 24.238], [0.24, 8.596, 18.614], [4.746, 4.633, 13.328], [7.084, 5.71, 23.857], [5.186, 2.068, 19.131], [3.749, 9.706, 20.174], [1.516, 5.767, 19.896], [8.84, 1.614, 24.286], [9.136, 7.254, 18.158], [1.827, 3.309, 20.57], [5.944, 5.62, 18.863], [4.921, 1.149, 17.348], [0.244, 3.447, 18.355], [3.594, 9.703, 22.278], [3.567, 3.495, 18.488], [8.837, 8.299, 22.766], [8.312, 6.063, 16.745], [0.29, 10.054, 16.684], [3.912, 2.318, 15.189], [5.648, 7.264, 16.336], [7.033, 2.71, 18.704], [7.079, 8.335, 18.408], [8.085, 2.077, 15.286], [3.364, 6.324, 17.272], [7.186, 8.5, 15.613], [0.968, 10.614, 14.66], [6.612, 2.76, 13.621], [0.274, 8.14, 13.098], [8.924, 5.595, 19.316], [1.638, 8.439, 16.121], [1.592, 2.264, 14.517], [10.332, 4.644, 16.36], [2.226, 1.304, 16.873], [4.021, 5.01, 15.703], [2.218, 8.634, 14.151], [5.235, 0.785, 13.57], [0.451, 0.84, 19.001], [8.159, 8.059, 13.782], [5.918, 4.194, 16.27]]}, "notes_on_the_results": {"known_limit": "Where our DFT code holds a lanthanide's 4f shell in the core, it uses pslibrary's PAW files with an added f projector. That projector was set by agreement with VASP, so a repeat in VASP isn't wholly independent. "}, "run_times": ["melt and quench of 2 cells with the learned potential PET-MAD, 64 runs (167 atoms): 2,269 to 6,037 s each on 4 vCPUs (AMD EPYC, Intel Xeon).", "r²SCAN relaxation in our DFT code, 127 runs (167 atoms): 453 to 4,989 s each on 16 vCPUs (AMD EPYC, Intel Xeon).", "HSE06 single point in our DFT code, 4 runs (167 atoms): 740 to 1,771 s each on 16 vCPUs (Intel Xeon).", "r²SCAN relaxation in our DFT code, with no result as it passed its time limit: 21,604 s on 16 vCPUs (Intel Xeon)."]}